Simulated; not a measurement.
{"formula": "TaNb2Te4Se2", "space_group": "P3m1", "property": "plasma frequency and Fermi velocity", "method": {"name": "r²SCAN+rVV10", "program": "The DFT code and BoltzTraP2 26.3.1", "known_error": "In our tests on 28 metals, its plasma frequencies missed the measured ones by 13% in the median and were mostly too high, most of all in the magnets Fe and FeSn, at 1.7 and 2.6 times the measured."}, "notes": ["BoltzTraP2 interpolated the bands from 946 irreducible k-points. The sums over the Fermi surface are at 300 K, without spin–orbit coupling. The plasma frequency is Drude's, unscreened. All electrons are taken to have one mean free path λ, which isn't calculated. Correlations that make electrons heavier are left out.", "These are the figures of the magnetic order that is given, and can change much with that order.", "The remaining notes are on the crystal's structure and ground state.", "r²SCAN+rVV10 can give a metal moments that are too large, or that the real one lacks, and can choose the wrong order."], "caution": "Some of these results are doubtful; see the notes after them.", "structure": {"cell": {"a": 3.603, "c": 21.283}, "sites": [["Ta", "1a", 0, 0, 0], ["Nb", "1a", 0, 0, 0.3474], ["Nb", "1b", "1/3", "2/3", 0.6815], ["Te", "1a", 0, 0, 0.5941], ["Te", "1a", 0, 0, 0.769], ["Te", "1b", "1/3", "2/3", 0.2598], ["Te", "1b", "1/3", "2/3", 0.4347], ["Se", "1b", "1/3", "2/3", 0.0762], ["Se", "1b", "1/3", "2/3", 0.9237]], "relaxed_in": "r²SCAN+rVV10", "starting_structure": "a calculated one from the Alexandria database"}, "values": {"plasma_frequency_eV": 1.41, "rms_fermi_velocity_1e5_m_per_s": 2.4, "resistivity_times_mean_free_path_1e-16_ohm_m2": 63.6, "lowest_plasma_frequency_eV": 0.03, "highest_plasma_frequency_eV": 1.73, "resistivity_times_mean_free_path_along_best_axis_1e-16_ohm_m2": 42.4, "resistivity_times_mean_free_path_along_worst_axis_1e-16_ohm_m2": null}, "ground_state": {"method": "r²SCAN+rVV10", "program": "dft", "energy_above_hull_meV_per_atom": 40, "magnetic_order": "antiferromagnetic", "kind_of_order_is_decided_in_this_method": false}, "notes_on_the_results": {"notes": ["The plasma frequency is 1.73 eV in the ab plane and 0.03 along c, with a root mean square of 1.41. On their own k-mesh, these sums have 0.35 states per eV and atom at the Fermi level.", "The resistivity times λ is 42.4 × 10⁻¹⁶ Ω m² in the ab plane and over 100000 along c, with a harmonic mean of 63.6. A product of over 999 isn't given as a value, since it is only rough, and the k-mesh's noise can make it far too low.", "A plasma frequency under 0.2 eV may be mostly the k-mesh's noise.", "The remaining notes are on the crystal's structure and ground state.", "The magnetic order is undecided, since the lowest states are too close to rank with confidence."]}, "run_times": {"this_property": ["r²SCAN+rVV10 single point with band energies, 10 runs (18 atoms, 225 k-points, spin-polarised): from 57 s (bands at 27 k-points) to 5.6 min (bands at 473 k-points) on 16 vCPUs (AMD EPYC), summing to 36 min.", "BoltzTraP2, band interpolation and Boltzmann transport, 5 runs (18 atoms, 22 bands): from 3 s (27 irreducible k-points) to 9 s (946 irreducible k-points) on 4 vCPUs (AMD EPYC), summing to 24 s.", "Together these used 9.7 vCPU-hours."]}}